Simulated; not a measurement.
{"formula": "LaAlO3", "space_group": "Cmcm", "property": "point defect", "of": {"defect": "Mn on Al's site", "site": ["Al", "8g", 0.1289, 0.7944, 0.25]}, "method": {"name": "r²SCAN supercell at one k-point, searched from several starting structures in PBEsol, corrected for its size, and set against HSE06's band edges", "program": "VASP 6.6.1, with our DFT code for the band edges and the permittivity, and pydefect 0.10.1 for the correction", "known_error": "Twenty-nine levels of Ti to Cu, nearly all in tetrahedral semiconductors, were 0.2 eV from measured ones on average, but both in gaps of over 3.5 eV were 0.8 too high; formation energies were 0.5 eV off for Schottky and Frenkel pairs, nearly all in halides, and a like calculation of neutral oxygen vacancies was 0.8 eV off."}, "notes": ["Only the nearest neighbours are listed, so longer bonds may be left out.", "The remaining notes are on the crystal's structure and ground state.", "The gap in r²SCAN is typically 20 to 30% too narrow, by our tests."], "caution": "Some of these results are doubtful; see the notes after them.", "values": {"stable_charges": null, "transition_levels": null, "formation_energy_with_fermi_level_at_valence_band_top_eV": null, "formation_energy_with_fermi_level_in_mid_gap_eV": null}, "structure": {"cell": {"a": 12.304, "b": 7.095, "c": 10.177}, "sites": [["La", "4a", 0, 0, 0], ["La", "8e", 0.3292, 0, 0], ["Al", "4c", 0, 0.406, 0.25], ["Al", "8g", 0.1289, 0.7944, 0.25], ["O", "4c", 0, 0.9042, 0.25], ["O", "8f", 0, 0.3118, 0.0911], ["O", "8g", 0.1191, 0.5458, 0.25], ["O", "16h", 0.1773, 0.1565, 0.5936]], "relaxed_in": "r²SCAN", "starting_structure": "a calculated one from the Alexandria database"}, "ground_state": {"method": "r²SCAN", "program": "our DFT code", "energy_above_hull_meV_per_atom": 50, "magnetic_order": "none"}, "notes_on_the_results": {"notes": ["Charges from +4 to −4 were calculated, in a supercell of 90 atoms whose images lie 10.2 Å apart. There, at one mean-value k-point, away from Γ, VASP relaxed 53 defect structures with PBEsol, and then, with r²SCAN, the best at each charge that the defect held. A relaxation stops, often at its first step in the second functional, once it is predicted to gain under 4 meV more in the first or 8 meV in the second, and that gain is counted. One that runs out of steps may have up to 50 meV left. The size correction (after Kumagai and Oba) uses a static permittivity of 10.8 to 15.0 by axis. Of two sites it is on the one that is lowest at a charge of +4, by 0.10 eV in PBEsol. Its other charges were started only there, and on another site its levels may differ.", "The band edges are HSE06's, by our DFT code, 6.1 eV apart. Aligned by the mean electrostatic potential, HSE06's valence-band top lies 0.75 eV below r²SCAN's, and its conduction-band bottom 0.31 eV above r²SCAN's, whose gap is 5.02 eV with the supercell's settings. Unless it is said below, a deep level stays put while those edges move, so its depth changes by that edge's shift.", "The defect's levels aren't settled, since at a charge of +3 a run didn't finish or didn't settle.", "The study goes on without counting those runs of the defect, so none of the numbers below is settled. As the Fermi level rises through the gap, the defect's charge goes from +3 to +2, then +1, then 0, then −1, then −3. (+3/+2) lies 0.26 eV above the valence-band top and 5.82 eV below the conduction-band bottom. (+2/+1) lies 1.84 eV above the valence-band top and 4.24 eV below the conduction-band bottom. (+1/0) lies 2.34 eV above the valence-band top and 3.74 eV below the conduction-band bottom. (0/−1) lies 3.71 eV above the valence-band top and 2.37 eV below the conduction-band bottom. (−1/−3) lies 6.07 eV above the valence-band top and 0.01 eV below the conduction-band bottom. It takes more than one electron at once (negative U), and there the charge −2 lies 0.32 eV higher.", "At a charge of +3, with one unpaired electron and 74% of the atoms' spin on one Mn, it has 4 O at 1.63 to 1.68 Å, where Al had 4 O at 1.73 to 1.77 Å. At a charge of +2, with two unpaired electrons and 89% of the atoms' spin on one Mn, it has 4 O at 1.66 to 1.71 Å, where Al had 4 O at 1.73 to 1.77 Å. At a charge of +1, with three unpaired electrons and 90% of the atoms' spin on one Mn, it has 4 O at 1.77 Å, where Al had 4 O at 1.73 to 1.77 Å. At a charge of 0, with four unpaired electrons and 93% of the atoms' spin on one Mn, it has 4 O at 1.83 to 1.91 Å, where Al had 4 O at 1.73 to 1.77 Å. At a charge of −1, with five unpaired electrons and 93% of the atoms' spin on one Mn, it has 4 O at 1.93 to 2.06 Å, where Al had 4 O at 1.73 to 1.77 Å, and lies 0.3 Å off the site.", "Formation energy, not settled: 0.77 eV with the Fermi level in mid-gap (−3.68 eV at the valence-band top and −1.63 eV at the conduction-band bottom), under the conditions of growth that favour the defect most, with chemical potentials, counted from the elements at 0 K, of −0.05 eV for Mn and −2.83 eV for Al, in equilibrium with solid LaMnO₃ from the Materials Project. Where the energy is below zero, the defect would form until it had moved the Fermi level.", "At a charge of −1 the defect can capture a hole from the valence-band top, which frees 3.71 eV. Its luminescence isn't settled, since its levels aren't, so these numbers are only for information. The atoms then move, by 2.9 amu^½ Å in mass-weighted distance, and give 1.39 eV to phonons, so the emission peaks at 2.32 eV. Of that relaxation, 0.39 eV is the correction for the cell's size, mostly for the ions' polarisation beyond it. The motion and its forces are only those within the cell. By the forces that set off that motion, the phonons' mean energy is 65 meV, and so the Huang–Rhys factor is 21. That makes the band 0.71 eV wide at half its height in the cold, and 0.77 eV at 300 K. The two states' parabolas cross 0.97 eV up, which is the classical barrier to capture without light. Any error in HSE06's gap passes into these energies.", "At a charge of +4, +3 and 0 at least one starting structure didn't settle, or rearranged the whole cell, and is left out. Where Mn has a partly filled d or f shell, its levels are less sure, since r²SCAN misplaces such a shell. At a charge of +4 a state with two unpaired electrons lay lowest in PBEsol, but had some of its charge in a band. So the one that was kept, with no unpaired electrons, may be an excited state, and that charge more stable than it seems. Much of the conduction-band bottom lies on La, whose 4f levels r²SCAN misplaces, so the defect's levels are less sure than usual. That near the valence-band top, and at so high a charge, (+3/+2) may not lie in the gap at all, given the error of the correction for the cell's size. That near the conduction-band bottom, and at so high a charge, (−1/−3) may not lie in the gap at all, given the error of the correction for the cell's size.", "The remaining notes are on the crystal's structure and ground state.", "The crystal lies 50 meV per atom above another structure of this formula, a measured one (COD 1521190) in space group R-3c."]}, "run_times": {"this_property": ["Our DFT code, r²SCAN single point (30 atoms, 24 k-points): 14 s on 4 vCPUs (AMD EPYC).", "Our DFT code, HSE06 single point with band energies (30 atoms, 18 k-points, bands at 1 k-point): 3.4 min on 16 vCPUs (AMD EPYC).", "Our DFT code, r²SCAN single point with band energies (30 atoms, 48 k-points, bands at 4 k-points): 19 s on 4 vCPUs (AMD EPYC).", "Our DFT code, r²SCAN DFPT Γ-point phonons, permittivity and Born charges with their ground state (30 atoms, 24 k-points, further k-points of its own for the field's response): 66 s on 16 vCPUs (AMD EPYC).", "pydefect, finite-size charge corrections, 55 runs: 2 to 4 s each on 4 vCPUs, summing to 2.4 min.", "Its runs, timed or not, include those on the perfect crystal, and any on an element, but not those behind its hull of competing phases."]}}